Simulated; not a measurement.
{"material": "amorphous SiO₂/largely crystalline HfO₂ with an oxide layer of 75% Ca and 25% Ti", "family": "dipole layers between amorphous silica and largely crystalline hafnia", "design": {"dopant": "Ti", "codopant": "Ca", "share": 75}, "added_cations_1e14_per_cm2": {"Ca": 5.44, "Ti": 1.81}, "method": "Learned potentials made this structure. NEP89 quenched the two films, and PET-MAD relaxed them, and then, with every mass set to 25 u, melted the middle of the stack at 5000 K, held it at 3200 K for 4.5 ps, cooled it to 1400 K in 9 ps and then to 100 K, and relaxed it. r²SCAN at 500 eV (PAW, Γ point, dipole correction) then relaxed it for up to 12 steps, towards 0.12 eV/Å. Atoms tagged 0 stayed where the potentials put them, and those tagged 2 moved as one body. The undoped stacks' and crystalline oxides' values were calculated beforehand in the DFT code, with the same PAW files. A threshold shift is the vacuum step of a blank, which is the same stack with a layer of HfO₂, less this stack's.", "check_against_measurements": "This method missed its check: for six elements, differences between mean shifts were 0.32 V off, where 0.25 was allowed and predicting no change gives 0.44. That supports a large change's direction, and not its size. The other quantities are unchecked. No measured shift was compared for Ca. Measured with Ti alone, in other stacks: about +0.25 V for 1 nm of its oxide (Maeng et al., Applied Physics Letters 96, 082905, 2010).", "limits": "There is no silicon channel, gate metal or fixed charge, and the layer was put at the interface by hand. The potentials have no explicit long-range electrostatics. PET-MAD's energies favour large dipoles more than r²SCAN's do, so it probably exaggerates differences between layers. The slab's free faces can set its gap. The melt's height is fixed by an assumed volume for each oxide, which the added thickness mostly repeats.", "note": "This is one small glass. Its step scatters from glass to glass by 0.6 to 1.2 V, depending on the layer, so only the mean of many is a prediction. A state's shares are as the DFT code divides it among the atoms, and another division would give other shares.", "zero_of_the_shifts": "The blank only adds HfO₂ to HfO₂, which should shift nothing, yet its vacuum step lies 0.26 ± 0.05 V from that of the stack with no layer, for an unknown cause. So the zero of these shifts is unsure by about that much, and those from the blank were mostly more negative than the measured ones.", "threshold_shift_of_all_cells_V": {"mean": -0.563, "standard_error": 0.072, "cells": 128, "mean_from_the_stack_with_no_layer": -0.298}, "r2SCAN": {"vacuum_step_hafnia_less_silica_eV": -0.357, "slab_gap_eV": 3.428, "highest_filled_state_shares": {"O": 0.95, "Si": 0.0, "Hf": 0.04, "Ca": 0.01, "Ti": 0.0}, "lowest_empty_state_shares": {"O": 0.23, "Si": 0.01, "Hf": 0.05, "Ca": 0.01, "Ti": 0.7}, "threshold_shift_V": -0.746, "largest_force_left_eV_per_angstrom": 0.079, "dopants": {"Ca": {"effective_coordination_number": 4.53, "oxygen_bond_angstrom": 2.294, "share_of_its_oxygens_on_Si": 0.46, "share_of_its_oxygens_on_Hf": 0.75}, "Ti": {"effective_coordination_number": 4.23, "oxygen_bond_angstrom": 1.854, "share_of_its_oxygens_on_Si": 0.33, "share_of_its_oxygens_on_Hf": 0.56}}, "Si_O_Si_bridges": 40, "oxygens_on_one_Si": 16, "O_O_bonds": 0}, "structure_from_the_learned_potentials": {"cell_angstrom": [10.5, 10.5, 29.0], "elements": "O Si O Si O O Si Si O Si O Si O O O O Si O O O O Si Si O O O Si O O O O O Si O O O O Si O O O O Si O O Si Si Si O O O Si O O Si O O O O O O Si Si O O O O O Si Si Si Si O O O O O Hf O Hf O Hf O O O O Hf O O O Hf O O O Hf Hf O O O O O Hf O O O Hf O O O O O Hf Hf Hf Hf Hf Hf O O Hf O O O O Hf Hf O Hf O O Hf O Hf O O O O Hf Hf Hf O O O O Ca Ca O O O O O Ti O Ca O Ca O Ti O Ca Ca O", "tags": "110001111000001110101000011001101010100010010100000011001001111111111100121211121111221212211211111221221222122112122122212212122222111122121211111111111111111111", "positions_angstrom": [[3.295, 10.155, 10.807], [4.442, 3.304, 13.291], [5.775, 4.204, 5.74], [0.482, 7.724, 6.384], [7.397, 4.171, 7.75], [2.79, 3.579, 10.106], [7.552, 10.21, 11.867], [5.836, 10.43, 14.488], [5.977, 6.003, 11.393], [7.151, 4.893, 6.303], [1.87, 5.605, 8.619], [2.647, 4.184, 8.629], [4.549, 8.046, 6.641], [10.038, 4.964, 7.615], [7.204, 2.618, 9.853], [8.745, 9.222, 12.128], [5.85, 7.015, 10.115], [0.224, 9.252, 5.839], [7.338, 7.688, 9.974], [6.677, 8.81, 7.754], [3.282, 4.305, 12.592], [1.114, 0.074, 6.292], [10.056, 5.0, 5.984], [2.691, 8.866, 8.544], [0.391, 0.531, 7.66], [1.024, 4.615, 11.865], [2.231, 3.551, 11.582], [0.072, 7.45, 7.959], [1.223, 1.496, 5.51], [10.087, 5.821, 10.11], [10.208, 9.648, 15.149], [8.544, 4.627, 5.479], [3.049, 8.674, 10.15], [0.797, 4.043, 5.503], [1.796, 2.152, 12.214], [3.434, 2.932, 5.795], [7.02, 10.133, 10.271], [5.918, 7.465, 7.272], [4.088, 4.281, 7.894], [10.306, 6.548, 5.501], [5.709, 9.355, 15.689], [8.363, 1.619, 7.845], [0.286, 5.98, 8.64], [9.182, 3.541, 11.292], [2.669, 10.062, 6.345], [8.642, 5.523, 14.249], [9.507, 0.617, 8.467], [7.537, 9.067, 9.1], [5.611, 6.534, 8.565], [2.092, 7.518, 6.332], [8.942, 9.605, 8.572], [4.738, 3.371, 6.697], [7.974, 1.307, 12.017], [9.645, 1.324, 9.946], [7.131, 2.637, 8.235], [1.788, 3.089, 7.757], [9.481, 5.673, 12.798], [5.706, 2.26, 7.468], [6.842, 6.506, 6.335], [5.732, 4.258, 13.354], [4.511, 7.908, 10.414], [8.487, 2.164, 10.758], [5.888, 5.878, 13.047], [7.25, 6.242, 13.863], [4.672, 6.758, 13.596], [1.944, 7.903, 11.022], [6.362, 9.987, 13.012], [1.639, 10.102, 13.444], [1.136, 10.309, 15.007], [9.96, 4.918, 11.441], [1.808, 2.898, 6.119], [3.081, 8.616, 6.979], [2.395, 9.783, 15.951], [2.076, 9.037, 23.517], [9.564, 6.366, 15.29], [5.576, 9.035, 23.513], [3.872, 8.114, 17.661], [0.276, 6.89, 19.424], [9.164, 8.018, 19.283], [3.826, 2.637, 23.079], [7.696, 2.613, 17.507], [3.828, 1.563, 19.365], [0.527, 0.043, 17.898], [3.764, 5.377, 17.899], [3.829, 4.107, 21.688], [7.328, 4.106, 21.697], [5.481, 4.338, 18.073], [2.084, 6.594, 23.461], [2.072, 5.43, 19.847], [0.325, 4.11, 21.7], [7.325, 2.633, 23.083], [1.422, 1.426, 15.352], [2.216, 0.16, 19.801], [9.075, 6.593, 23.468], [3.842, 6.82, 19.392], [0.493, 1.415, 19.338], [5.583, 7.966, 19.583], [0.271, 2.931, 18.083], [0.823, 7.917, 17.281], [2.079, 3.785, 23.509], [7.33, 1.38, 21.497], [5.722, 9.236, 17.955], [3.834, 6.635, 21.502], [0.318, 1.384, 21.502], [8.502, 4.012, 14.876], [5.578, 5.224, 21.985], [0.323, 9.355, 21.703], [7.329, 6.633, 21.506], [7.178, 7.971, 17.609], [3.824, 9.355, 21.696], [9.074, 3.784, 23.517], [3.356, 1.309, 16.004], [1.939, 4.179, 18.176], [3.827, 7.886, 23.089], [2.149, 9.341, 18.08], [0.326, 7.888, 23.096], [9.076, 5.225, 21.992], [5.782, 3.793, 16.102], [5.577, 1.341, 23.449], [7.326, 7.885, 23.093], [3.825, 1.38, 21.497], [9.086, 0.785, 19.788], [7.328, 9.352, 21.698], [5.577, 6.591, 23.462], [3.143, 0.611, 12.458], [0.324, 2.637, 23.087], [5.563, 0.181, 19.792], [5.577, 10.469, 21.98], [0.328, 6.636, 21.511], [9.074, 9.036, 23.521], [2.074, 10.472, 21.986], [5.573, 3.783, 23.509], [7.395, 6.863, 19.315], [2.074, 7.978, 19.589], [0.395, 5.605, 17.887], [9.09, 5.506, 19.884], [2.074, 1.345, 23.453], [9.074, 10.472, 21.986], [7.222, 1.356, 19.24], [2.079, 5.226, 21.987], [5.56, 2.701, 19.245], [9.072, 1.342, 23.46], [2.2, 2.72, 19.674], [5.476, 5.445, 19.868], [1.304, 3.42, 14.404], [2.722, 6.567, 12.555], [3.417, 2.72, 17.462], [4.546, 2.066, 12.284], [1.626, 4.796, 16.013], [1.721, 7.134, 14.573], [3.645, 2.845, 14.63], [0.798, 6.474, 16.03], [7.231, 0.066, 17.801], [3.873, 7.955, 15.378], [7.14, 5.388, 17.933], [9.131, 9.265, 17.276], [3.91, 0.248, 17.73], [7.189, 2.862, 15.764], [6.552, 1.311, 14.99], [9.091, 4.365, 17.906], [10.407, 8.448, 13.127], [4.21, 0.263, 14.262]]}, "structure_after_r2SCAN": {"cell_angstrom": [10.5, 10.5, 29.0], "elements": "O Si O Si O O Si Si O Si O Si O O O O Si O O O O Si Si O O O Si O O O O O Si O O O O Si O O O O Si O O Si Si Si O O O Si O O Si O O O O O O Si Si O O O O O Si Si Si Si O O O O O Hf O Hf O Hf O O O O Hf O O O Hf O O O Hf Hf O O O O O Hf O O O Hf O O O O O Hf Hf Hf Hf Hf Hf O O Hf O O O O Hf Hf O Hf O O Hf O Hf O O O O Hf Hf Hf O O O O Ca Ca O O O O O Ti O Ca O Ca O Ti O Ca Ca O", "tags": "110001111000001110101000011001101010100010010100000011001001111111111100121211121111221212211211111221221222122112122122212212122222111122121211111111111111111111", "positions_angstrom": [[3.452, 10.157, 10.688], [4.63, 3.33, 13.089], [5.775, 4.204, 5.74], [0.482, 7.724, 6.384], [7.397, 4.171, 7.75], [2.824, 3.523, 10.057], [7.715, 10.227, 11.742], [6.071, 10.426, 14.318], [6.109, 5.967, 11.338], [7.151, 4.893, 6.303], [1.87, 5.605, 8.619], [2.647, 4.184, 8.629], [4.549, 8.046, 6.641], [10.038, 4.964, 7.615], [7.254, 2.665, 9.849], [8.974, 9.299, 11.828], [5.867, 6.995, 10.112], [0.224, 9.252, 5.839], [7.331, 7.707, 9.973], [6.677, 8.81, 7.754], [3.481, 4.362, 12.422], [1.114, 0.074, 6.292], [10.056, 5.0, 5.984], [2.691, 8.866, 8.544], [0.391, 0.531, 7.66], [1.136, 4.63, 11.812], [2.348, 3.573, 11.555], [0.072, 7.45, 7.959], [1.223, 1.496, 5.51], [10.111, 5.852, 10.099], [10.451, 9.672, 14.918], [8.544, 4.627, 5.479], [3.066, 8.68, 10.135], [0.797, 4.043, 5.503], [1.936, 2.188, 12.218], [3.434, 2.932, 5.795], [7.029, 10.178, 10.21], [5.918, 7.465, 7.272], [4.088, 4.281, 7.894], [10.306, 6.548, 5.501], [5.932, 9.361, 15.509], [8.363, 1.619, 7.845], [0.286, 5.98, 8.64], [9.263, 3.582, 11.291], [2.669, 10.062, 6.345], [8.86, 5.567, 14.179], [9.507, 0.617, 8.467], [7.537, 9.067, 9.1], [5.611, 6.534, 8.565], [2.092, 7.518, 6.332], [8.942, 9.605, 8.572], [4.738, 3.371, 6.697], [8.067, 1.329, 11.977], [9.692, 1.37, 9.913], [7.131, 2.637, 8.235], [1.788, 3.089, 7.757], [9.646, 5.782, 12.729], [5.706, 2.26, 7.468], [6.842, 6.506, 6.335], [5.958, 4.216, 13.196], [4.456, 7.779, 10.454], [8.552, 2.222, 10.737], [6.08, 5.839, 12.988], [7.423, 6.208, 13.83], [4.861, 6.701, 13.532], [1.922, 7.996, 11.027], [6.593, 9.876, 12.889], [1.894, 10.123, 13.259], [1.392, 10.304, 14.824], [10.071, 4.946, 11.423], [1.808, 2.898, 6.119], [3.081, 8.616, 6.979], [2.684, 9.799, 15.724], [2.462, 9.166, 23.218], [9.771, 6.36, 15.251], [5.962, 9.164, 23.214], [4.209, 8.204, 17.448], [0.645, 7.001, 19.144], [9.537, 8.132, 19.029], [4.213, 2.767, 22.781], [8.044, 2.734, 17.263], [4.185, 1.679, 19.083], [0.901, 0.152, 17.623], [4.149, 5.466, 17.584], [4.215, 4.236, 21.39], [7.714, 4.235, 21.399], [5.877, 4.452, 17.789], [2.471, 6.724, 23.163], [2.476, 5.545, 19.55], [0.712, 4.239, 21.402], [7.711, 2.762, 22.785], [1.656, 1.418, 15.162], [2.58, 0.292, 19.519], [9.461, 6.722, 23.17], [4.208, 6.909, 19.115], [0.853, 1.543, 19.034], [5.953, 8.066, 19.323], [0.645, 3.031, 17.736], [1.165, 7.996, 17.069], [2.466, 3.915, 23.21], [7.716, 1.51, 21.199], [6.066, 9.342, 17.717], [4.22, 6.765, 21.204], [0.704, 1.513, 21.204], [8.845, 4.0, 14.676], [5.965, 5.354, 21.687], [0.71, 9.485, 21.405], [7.715, 6.763, 21.208], [7.552, 8.108, 17.356], [4.211, 9.485, 21.398], [9.46, 3.914, 23.218], [3.607, 1.357, 15.777], [2.325, 4.281, 17.895], [4.213, 8.016, 22.791], [2.502, 9.434, 17.867], [0.712, 8.018, 22.798], [9.462, 5.355, 21.694], [6.105, 3.818, 15.829], [5.963, 1.471, 23.15], [7.712, 8.015, 22.795], [4.211, 1.51, 21.199], [9.456, 0.906, 19.468], [7.714, 9.482, 21.4], [5.964, 6.721, 23.164], [3.348, 0.669, 12.313], [0.71, 2.767, 22.788], [5.928, 0.297, 19.504], [5.963, 10.598, 21.681], [0.714, 6.766, 21.213], [9.46, 9.166, 23.222], [2.46, 10.602, 21.687], [5.96, 3.913, 23.211], [7.771, 6.97, 19.025], [2.438, 8.09, 19.366], [0.789, 5.683, 17.63], [9.463, 5.609, 19.568], [2.46, 1.475, 23.155], [9.46, 10.602, 21.688], [7.578, 1.467, 18.953], [2.465, 5.355, 21.688], [5.913, 2.809, 18.94], [9.458, 1.472, 23.162], [2.557, 2.854, 19.399], [5.866, 5.55, 19.564], [1.25, 3.382, 14.345], [2.946, 6.596, 12.427], [3.722, 2.781, 17.184], [4.713, 2.127, 12.036], [1.931, 4.907, 15.692], [1.911, 7.266, 14.328], [3.851, 2.851, 14.414], [1.072, 6.565, 15.807], [7.554, 0.201, 17.495], [4.115, 7.963, 15.227], [7.509, 5.513, 17.607], [9.462, 9.396, 17.061], [4.258, 0.323, 17.466], [7.488, 2.852, 15.533], [6.805, 1.297, 14.788], [9.462, 4.492, 17.545], [10.722, 8.557, 12.758], [4.468, 0.291, 14.042]]}, "run_times": ["melt and quench of 2 cells with the learned potential PET-MAD, 64 runs (162 atoms): 3,599 to 6,695 s each on 4 vCPUs (AMD EPYC, Intel Xeon).", "r²SCAN relaxation, 128 runs (162 atoms): 122 to 796 s each on 16 vCPUs (AMD EPYC, Intel Xeon).", "HSE06 single point, 4 runs (162 atoms): 448 to 781 s each on 16 vCPUs (AMD EPYC, Intel Xeon)."]}